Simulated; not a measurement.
{"formula": "ZrSnS3", "space_group": "Pnma", "property": "the optical frequencies, with the atoms that move in each", "method": {"name": "lattice dynamics at Γ, starting from the crystal as relaxed in r²SCAN+rVV10", "program": "our DFT code", "run_in": "r²SCAN+rVV10", "as_run": ["Our DFT code calculated the vibrations at Γ from displacements in r²SCAN+rVV10, for the relaxed crystal."], "in_general": "The harmonic frequencies at the zone centre of the primitive cell are calculated in the ground state's own method and magnetic order, for a metal or an insulator. They leave out the longitudinal shift, anharmonicity and the rest of the zone, so they can't show that a crystal is stable. Against 15 or more crystals' measurements, r²SCAN's and HSE06's highest frequency was typically 2 or 3% off, more if soft. Our DFT code gives the force constants, or VASP the forces on displaced atoms, from which our own scripts take them. The scripts impose the crystal's symmetry and the acoustic sum rule, and find the modes."}, "notes": ["Our DFT code calculated the vibrations at Γ from displacements in r²SCAN+rVV10, for the relaxed crystal."], "values": {"lowest_optical_vibration_at_Γ_in_cm⁻¹": 33, "highest_vibration_at_Γ_without_the_longitudinal_shift_in_cm⁻¹": 337}, "structure": {"cell": {"a": 9.303, "b": 3.728, "c": 13.83}, "sites": [["Zr", "4c", 0.1622, 0.25, 0.0484], ["Sn", "4c", 0.0445, 0.25, 0.6715], ["S", "4c", 0.0113, 0.25, 0.8921], ["S", "4c", 0.1702, 0.25, 0.4928], ["S", "4c", 0.2719, 0.25, 0.2167]], "relaxed_in": "r²SCAN+rVV10", "starting_structure": "a measured one from the Crystallography Open Database"}, "notes_on_the_results": {"notes": ["Optical vibrations at Γ in cm⁻¹, each with the element that has the largest share of its kinetic energy: 33 (41% Sn), 35 (42% Sn), 39 (89% Sn), 43 (86% Sn), 51 (81% Sn), 51 (76% Sn), 55 (78% Sn), 58 (48% Sn), 64 (59% Sn), 67 (63% Zr), 71 (46% Sn), 73 (47% Sn), 75 (58% Zr), 77 (55% Zr), 83 (78% Zr), 84 (80% Zr), 86 (76% Sn), 118 (43% Sn), 120 (47% Sn), 160 (47% Zr), 162 (57% Zr), 172 (70% S), 172 (67% S), 187 (88% S), 193 (83% S), 195 (88% S), 195 (86% S), 202 (85% S), 212 (87% S), 224 (90% S), 224 (91% S), 226 (89% S), 227 (90% S), 240 (76% S), 241 (99% S), 242 (99% S), 244 (73% S), 250 (99% S), 250 (99% S), 256 (89% S), 261 (83% S), 264 (84% S), 265 (81% S), 268 (97% S), 285 (98% S), 289 (75% S), 289 (80% S), 295 (75% S), 304 (84% S), 306 (58% S), 311 (76% S), 315 (92% S), 324 (98% S), 325 (94% S), 330 (93% S), 337 (75% S), 337 (68% S). In a polar crystal these are the transverse frequencies.", "Each element's frequency in cm⁻¹, if one of its atoms moved in every primitive cell, all in step, with the other atoms held, as a root mean square over sites and directions: Zr 169, Sn 108 and S 243. That leaves out the forces between an atom and its own copies, the nearest 3.7 Å away, so an atom that moved alone could be far faster. The root mean square of all the frequencies at Γ, with the three acoustic ones as zero, is 209 cm⁻¹."]}, "run_times": {"this_calculation": ["Our DFT code, r²SCAN+rVV10 finite-difference Γ-point phonons with their ground state, 2 runs (20 atoms): 3.5 min (60 k-points) and 6.4 min (198 k-points) on 16 vCPUs."]}}